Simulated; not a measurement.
{"defect": "a dangling bond on Si, backed by one Ge, one O and one Si", "passivant": "Cl", "place": "0.6 Å into the Si₀.₇₅Ge₀.₂₅ from interface 1, the upper (001) face of Si₀.₇₅Ge₀.₂₅ under SiO₂", "stack": "HfO₂/SiO₂ on Si₀.₇₅Ge₀.₂₅(001)", "series": ["one dangling bond's passivants (at H102, a dangling bond on Si, backed by one Ge, one O and one Si) in a stack of HfO₂/SiO₂ on Si₀.₇₅Ge₀.₂₅(001), by the passivant", "Cl on the dangling bonds in a stack of HfO₂/SiO₂ on Si₀.₇₅Ge₀.₂₅(001)", "Cl, at the dangling bond that H102 leaves in a stack of HfO₂/SiO₂ on Si(001), and in stacks of the same bonding, by the channel's share of Ge"], "model": "The clean cell has 289 atoms and is 10.9 × 10.9 Å in the plane. It repeats 16 Å of Si₀.₇₅Ge₀.₂₅, 6 Å of amorphous SiO₂, 10 Å of amorphous HfO₂ and 6 Å of amorphous SiO₂, with no vacuum. The cell is a periodic stack of 16 Å of Si₀.₇₅Ge₀.₂₅(001), at Si's r²SCAN lattice in the plane, and 10 Å of amorphous HfO₂, of about 9.5 g/cm³, with 6 Å of amorphous SiO₂ between them on each side. The alloy is ordered, and its outermost plane on each face is all Si. The channel's two faces have 24 Si–O and 4 Si–H bonds, and 2 Si–Si between their own atoms. The film has just enough oxygen to close every shell. The learned potentials NEP89 and PET-MAD melted the film and cooled it over about 160 ps, with restraints that kept the faces' chosen bonds, the layers and a small dipole, and kept it from crystallising. It was chosen from several such quenches for a clean gap and a weak field in the channel, in r²SCAN, as HfO₂/SiO₂ on Si(001), whose elements were then changed. r²SCAN made and undid 12 defects in it, to let it settle, and relaxed its atoms and its period. A real interface has many local structures, and this is only one model.", "method": "Plane-wave PAW DFT in our DFT code, with waves that fade out about a cutoff of 510 eV and end at 561, the one k-point (¼, ¼, ¼) and 0.01 eV of Gaussian smearing. The meta-GGA r²SCAN and the screened hybrid HSE06 each relaxed all the atoms, at a fixed lattice. The learned potential PET-MAD, which knows no charge, relaxed 12 starts of the bare defect and 40 with the passivant, and proposed their forms. Rough neutral single points, and then the relaxed states' orbitals, suggested which charges could be stable with the Fermi level between about -1.6 and 2.5 eV on HSE06's scale below. No charge past ±4 was tried, nor past ±2 in a cell that differs from the clean one only by an O atom or an added H. r²SCAN relaxed the likeliest forms, and any that were built by rule, with the charge +1, 0 or −1 when bare and 0 with the passivant. In each charge that the passivated one held, it also relaxed any new form among the lowest two that another learned potential found from those forms and 32 or more distortions. For the passivated defect that search had two rounds, whose starts and forms are counted together, repeats included. The second had more and other distortions, and handed up to twice as many forms to r²SCAN. HSE06 relaxed the lowest of them, and further starts. Each charge's lowest state was then solved again with a free spin and a search for lower electronic states. A charge counts only if it stays at the defect, and its periodic images are removed by this study's own solution of Komsa and Pasquarello's model for layered dielectrics. The single points are only of the charges that HSE06 holds. So small a cell can't show a shallow level. A layer's band edges are calculated apart, in the same functional on a k-mesh, and lined up by the potential at its inner atoms. They are the bulk material's, and lack a thin layer's confinement, though a monolayer's are those of the lone sheet. A crystal's have r²SCAN's shift from spin–orbit coupling, which nothing else has, and a glass's lie in the tails of its bands. No energy has vibrations or temperature.", "known_errors": "Against 10 measured activation energies of H₂'s reaction with dangling bonds and of the H's loss, with zero-point terms, HSE06 was 0.35 eV off on average (16% of their size). That missed our marks, but beat predicting no change between like cases. The others' mean misses were: HISS 0.36 eV (17%), r²SCAN 0.39 eV (18%). At the Si and Ge of a channel, its barriers counted from H₂ in the gas were on average 0.33 eV too low (21%), and its energies to free an H atom 0.48 eV too high (18%). Some of the measured barriers count from H₂ dissolved in the oxide, which could move that first error by 0.1 eV (6%) either way. Those are all in Si, SiGe, SiC or SiO₂, and no other material's, passivant's or step's energy was checked. r²SCAN's anharmonic X–H stretches were on average 2.6% from 12 measured ones, some of them on free surfaces. That failed our check, as it did no better between like cases than predicting no change. Against 10 measured levels of dangling bonds at Si and SiC under SiO₂, HSE06 was 0.58 eV off on average (28% of the gap). That failed our check, as it did no better between like cases than predicting no change. On Si its +1/0 levels were on average 0.31 eV too low (28%), and its 0/−1 levels 0.13 eV too high (12%). On SiC those of a C adatom over a second-layer C, which may not be the measured centre, were 2.01 eV too high (62%). Against 46 measured levels of main-group defects in bulk crystals, placed in the middle of such stacks' channels, HSE06 gave a value for 43, and was 0.13 eV off on average (7% of the gap). That missed our marks, but beat predicting no change between like cases. Against 24 measured levels of transition metals placed likewise, HSE06 was 0.18 eV off on average (13% of the gap). That passed our check. Against 9 measured levels in insulators, which are less surely assigned, HSE06 gave a value for 7, and was 0.54 eV off on average (8% of the insulator's calculated gap), mostly too low. That missed our marks, but beat predicting no change between like cases. Against 36 measured valence offsets at insulators, HSE06 was 0.73 eV off on average (36% of their size), mostly too low. That missed our marks, but beat predicting no change between like cases. HSE06's isotropic hyperfine couplings were a median of 22% from 9 measured ones. That missed our marks, but beat predicting no change between like cases. This stack's HSE06 barrier for holes from amorphous HfO₂ into amorphous SiO₂, as a mean over its interfaces, is 0.54 eV (53%) under the median of 2 laboratories' measurements. A 4×4 k-mesh moved r²SCAN's formation energies of seven defects by up to 0.03 eV (about 1%) in a stack on Si that is 12 Å wide, and a Si vacancy's by 0.18 eV (about 5%) in one of 11 Å. The search for forms had one round unless the method says two, and it can miss a lower one, above all in a glass. After one round, a harder search put some charge over 0.1 eV lower in r²SCAN in 18 of 70 random defects, by 0.55 eV on average (19% of those formation energies) and up to 1.3. After two, a third round did so in 8 of 50 others, by 0.47 eV on average (23% of those formation energies) and up to 1.0. A state with fewer than two unpaired electrons had our DFT code's light search for lower electronic states, and its standard one lowered none of 180 such states. In 139 defects, VASP's r²SCAN levels on the same structures differed by 0.02 eV on average (0.8% of the first layer's HSE06 gap). In 73 cases drawn at random, a wider search from another seed found a passivated form over 0.1 eV lower in r²SCAN for 21, by up to 3.44 eV (74% of its binding energy). In 69 cases, VASP's r²SCAN binding energy on the same structures differed by 0.03 eV on average (0.5%).", "notes": ["The stack was built round an H atom at this site, so a larger passivant may have less room than one that was there as the insulator grew.", "In each charge the search preferred forms in which the passivant stays as a cap on that atom. One with other bonds can be lower.", "Bare: At a level outside the gap of Si₀.₇₅Ge₀.₂₅, one of the two charges would in time give its carrier to those bands. It stays at the defect here, since this thin cell's gap is wider or its own atoms hold it.", "With the passivant: No other charge was run, as no form had an orbital at the defect that could take one in that range. This cell can't show a shallow level."], "conventions": "Edges, levels and orbitals count from each functional's own valence edge of Si₀.₇₅Ge₀.₂₅, where that layer comes nearest to the bare defect. A built-in field makes that edge vary with depth, which moves any energy that changes the charge. A binding energy is what it takes to remove the passivant, and a reaction energy is negative where passivation gives energy off. An energy at an edge or at mid-gap has the Fermi level there in Si₀.₇₅Ge₀.₂₅, and each defect in its lowest held charge. Atoms keep their numbers in the clean stack, added ones follow those, and z runs across the layers. Each near atom is at its periodic image nearest the defect, so a bond may cross the cell's edge. An IAO charge is an atom's charge in our DFT code's intrinsic atomic orbitals.", "band_edges_eV": {"HSE06": {"Si₀.₇₅Ge₀.₂₅": {"valence": 0.0, "conduction": 0.91}, "amorphous SiO₂": {"valence": -4.22, "conduction": 3.25}, "amorphous HfO₂": {"valence": -3.46, "conduction": 2.1}}, "HISS": {"Si₀.₇₅Ge₀.₂₅": {"valence": 0.0, "conduction": 1.17}, "amorphous SiO₂": {"valence": -4.73, "conduction": 3.81}, "amorphous HfO₂": {"valence": -3.91, "conduction": 2.45}}, "TASK": {"Si₀.₇₅Ge₀.₂₅": {"valence": 0.0, "conduction": 0.84}, "amorphous SiO₂": {"valence": -3.99, "conduction": 4.51}, "amorphous HfO₂": {"valence": -3.19, "conduction": 2.13}}, "r²SCAN": {"Si₀.₇₅Ge₀.₂₅": {"valence": 0.0, "conduction": 0.57}, "amorphous SiO₂": {"valence": -3.6, "conduction": 2.76}, "amorphous HfO₂": {"valence": -2.92, "conduction": 1.52}}, "G₀W₀ from HSE06, in the bulk crystal, on HSE06's scale, with no like correction to the defect's levels": {"known_error": "G₀W₀'s edges aren't shown to be better than the hybrids'. It has no vertex terms or vibrations, its gap of Si is 1.41 eV, or 26% over the 1.12 measured at room temperature, and a start from r²SCAN made seven crystals' gaps 6 to 15% narrower.", "Si₀.₇₅Ge₀.₂₅": {"valence": -0.55, "conduction": 0.63}}}, "binding_energy_eV": {"against a free Cl atom": {"with both in charge 0": {"HSE06": 3.77, "HISS": 3.83, "r²SCAN": 3.94}, "at the valence edge": {"HSE06": 3.5, "HISS": 3.49, "r²SCAN": 3.94}, "at mid-gap": {"HSE06": 3.77, "HISS": 3.83, "r²SCAN": 3.94}, "at the conduction edge": {"HSE06": 3.77, "HISS": 3.83, "r²SCAN": 3.94}}}, "reaction_energy_at_mid-gap_eV": {"exchanging atoms with Cl₂ molecules": {"HSE06": -2.46, "HISS": -2.63, "r²SCAN": -2.65}, "from HCl, giving off 1/2 H₂": {"HSE06": -1.48, "HISS": -1.61, "r²SCAN": -1.68}}, "effect on the gap of Si₀.₇₅Ge₀.₂₅": {"bare, it has a deep level in the gap; with the passivant, it is neutral across the gap": ["HSE06", "HISS"], "bare, it is neutral across the gap; with the passivant, it is neutral across the gap": ["r²SCAN"]}, "lowest_held_charges_as_the_Fermi_level_rises_through_that_gap": {"bare": {"HSE06": ["+1", "0"], "HISS": ["+1", "0"], "TASK": ["+1", "0"], "r²SCAN": ["0"]}, "passivated": {"HSE06": ["0"], "HISS": ["0"], "r²SCAN": ["0"]}}, "charge_transition_levels_eV": {"bare": {"+1/0": {"HSE06": 0.27, "HISS": 0.34, "TASK": 0.04, "r²SCAN": 0.0}, "0/−1": {"HSE06": 1.13, "HISS": 1.44, "TASK": 1.08, "r²SCAN": 0.88}}, "passivated": "No deep level was found."}, "agreement_of_the_functionals": {"spread_of_the_binding_energy_at_mid-gap": "0.17 eV, or 5% of HSE06's binding energy", "all_give_the_reaction_with_the_elements_one_sign": true, "all_give_one_effect_on_the_gap": false}, "bare_at_mid-gap_in_HSE06": [{"charge": "0", "net_spin_moment_mu_B": 1, "atoms": [{"atom": "Si91", "bonds_angstrom": {"O97": 1.659, "Si88": 2.324, "Ge81": 2.35}, "bond_angles_degrees": [107.1, 107.1, 111.8], "iao_charge": 0.54, "iao_charge_in_the_clean_stack": 0.69}], "largest_move_of_a_host_atom_angstrom": {"within 5 Å": 0.07, "beyond": 0.04}, "hirshfeld_spins": {"Si91": 0.55}, "hyperfine_couplings_MHz": [{"atom": "Si91", "isotope": "Si-29", "isotropic": -497.6, "principal_values": [-629.7, -433.1, -430.0]}, {"atom": "Si88", "isotope": "Si-29", "isotropic": -38.7, "principal_values": [-53.3, -32.5, -30.4]}, {"atom": "O97", "isotope": "O-17", "isotropic": -26.3, "principal_values": [-39.0, -20.3, -19.7]}, {"atom": "Ge81", "isotope": "Ge-73", "isotropic": -16.2, "principal_values": [-21.7, -13.9, -13.0]}], "localised_orbitals": [{"eV": -0.12, "spin": "up", "filling": 1.0, "share_on_the_near_atoms": 0.64, "largest_shares": {"Si91": 0.31, "Si88": 0.07, "Ge81": 0.06}}], "included_correction_for_periodic_images_eV": 0.0}], "passivated_in_HSE06": [{"charge": "0", "net_spin_moment_mu_B": 0, "atoms": [{"atom": "Cl290", "bonds_angstrom": {"Si91": 2.078}, "iao_charge": -0.28}, {"atom": "Si91", "bonds_angstrom": {"O97": 1.652, "Cl290": 2.078, "Si88": 2.306, "Ge81": 2.32}, "bond_angles_degrees": [97.6, 104.3, 108.5, 109.9, 118.0, 118.5], "iao_charge": 0.85, "iao_charge_in_the_clean_stack": 0.69}], "new_bonds_angstrom": {"Si91–Cl290": 2.08}, "largest_move_of_a_host_atom_angstrom": {"within 5 Å": 0.18, "beyond": 0.07}, "included_correction_for_periodic_images_eV": 0.0, "near_atoms_angstrom": {"Si91": [-0.67, -0.5, -0.61], "Cl290": [0.67, 0.5, 0.61], "O97": [-1.73, -1.55, 0.1], "Ge81": [0.88, -1.68, -1.87], "Si88": [-1.88, 1.18, -1.63], "O129": [-1.55, 0.24, 2.53], "O272": [0.35, -1.74, 2.61], "O101": [2.33, -2.39, 0.91], "Si217": [-1.09, -1.18, 3.17], "Si175": [-1.78, 1.83, 2.7], "O205": [-0.36, 2.61, 2.72], "O103": [1.85, 3.12, 1.2], "Si119": [1.88, -2.3, 2.46], "Si94": [-2.86, -2.69, -0.35], "Si84": [3.53, 1.25, -1.46], "Si92": [2.58, 3.13, -0.3], "Si275": [0.58, 3.73, 2.03], "Ge80": [-3.27, -0.21, -3.01], "Ge73": [-0.55, -3.07, -3.17]}}], "run_times": ["r²SCAN relaxation in our DFT code, 7 runs (288 to 289 atoms): 182 to 389 s each on 16 vCPUs (AMD EPYC, Intel Xeon).", "search of the defect's forms with the learned potential PET-MAD, 3 runs (288 to 289 atoms): 164 to 294 s each on 16 vCPUs (AMD EPYC, Intel Xeon).", "r²SCAN single point with a search for lower states in our DFT code, 5 runs (288 to 289 atoms): 191 to 728 s each on 32 vCPUs (AMD EPYC, Intel Xeon).", "r²SCAN rough single points on the proposed forms in our DFT code, 3 runs (288 to 289 atoms): 79 to 165 s each on 16 vCPUs (AMD EPYC).", "r²SCAN relaxation in our DFT code, 2 runs (288 atoms): 171 to 245 s each on 32 vCPUs (AMD EPYC).", "HSE06 relaxation in our DFT code, 2 runs (289 atoms): 642 to 779 s each on 32 vCPUs (AMD EPYC, Intel Xeon).", "HSE06 single point with a search for lower states in our DFT code, 4 runs (288 to 289 atoms): 72 to 87 s each on one H200.", "HSE06 relaxation in our DFT code, 3 runs (288 atoms): 29 to 52 s each on one H200.", "HISS single point with a search for lower states in our DFT code, 3 runs (288 atoms): 103 to 119 s each on one H200.", "HISS single point with a search for lower states in our DFT code, 2 runs (289 atoms): 105 to 117 s each on one H100.", "TASK single point with a search for lower states in our DFT code, 4 runs (288 to 289 atoms): 222 to 426 s each on 32 vCPUs (AMD EPYC).", "relaxations with a learned potential, and not DFT, 2 runs (289 atoms): 6 to 9 s each on one shared H100.", "HSE06 single point with a search for lower states in our DFT code (289 atoms): 81 s on one H100."]}